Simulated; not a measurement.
{"formula": "KZnBe3F9", "space_group": "P-6c2", "property": "dielectric response", "method": {"name": "r²SCAN perturbation theory, at 0 K", "program": "dft", "known_error": "In our tests against measurements, in r²SCAN, electronic permittivities of main-group and closed-shell compounds were typically 4% too high (65 crystals), and static ones under 20 were 4% off (85, mostly measured at room temperature)."}, "notes": ["The indices and the reflectance, at normal incidence, hold well below the gap and above the vibrations, and the polarisability is by Clausius and Mossotti's relation. A single permittivity is a mean over directions, and the single index and the reflectance follow from the mean electronic permittivity. The principal indices are listed lowest first, and the birefringence is their spread.", "Tensors have x along a and y in the plane of a and b, and a Born tensor is that of the atom at its site's listed position, with a row for each direction of the field. An element's sites are numbered in the structure's order.", "The listed frequencies are harmonic, at Γ and transverse, with each degenerate set given once. Stability away from Γ wasn't calculated.", "The static permittivity is for a cell that keeps its shape, so it leaves out any part from a piezoelectric strain.", "The remaining notes are on the crystal's structure and ground state.", "The gap of a halide in r²SCAN is typically 25 to 35% too narrow, by our tests."], "structure": {"cell": {"a": 6.566, "c": 9.635}, "sites": [["K", "2a", 0, 0, 0], ["Zn", "2c", "1/3", "2/3", 0], ["Be", "6k", 0.4475, 0.0555, 0.25], ["F", "6k", 0.4237, 0.2833, 0.25], ["F", "12l", 0.0822, 0.4094, 0.1182]], "relaxed_in": "r²SCAN", "starting_structure": "a measured one from the Crystallography Open Database"}, "values": {"static_permittivity": 4.55, "electronic_permittivity": 1.86, "ionic_permittivity": 2.69, "refractive_index": 1.36, "principal_refractive_indices": [1.36, 1.365, 1.365], "birefringence": 0.005, "reflectance_below_the_gap": 0.024, "electronic_polarisability_Å3_per_formula_unit": 9.56, "static_permittivity_tensor": [[4.35, 0, 0], [0, 4.35, 0], [0, 0, 4.94]], "electronic_permittivity_tensor": [[1.86, 0, 0], [0, 1.86, 0], [0, 0, 1.85]], "born_charges_e": [{"site": "K", "mean": 1.18, "tensor": [[1.24, 0, 0], [0, 1.24, 0], [0, 0, 1.06]]}, {"site": "Zn", "mean": 2.18, "tensor": [[2.13, 0, 0], [0, 2.13, 0], [0, 0, 2.28]]}, {"site": "Be", "mean": 1.84, "tensor": [[1.69, 0, 0], [0.12, 1.97, 0], [0, 0, 1.84]]}, {"site": "F1", "mean": -0.96, "tensor": [[-0.81, 0.19, 0], [0.14, -1.44, 0], [0, 0, -0.63]]}, {"site": "F2", "mean": -1.0, "tensor": [[-0.9, -0.12, 0.34], [-0.15, -0.93, 0.18], [0.33, 0.16, -1.16]]}], "infrared_active_frequencies_cm-1": [78, 94, 108, 133, 179, 187, 209, 229, 263, 275, 287, 348, 376, 429, 592, 605, 747, 756, 829, 840, 859], "permittivity_that_each_adds": [0.31, 0.05, 0.0, 0.61, 0.14, 0.44, 0.01, 0.12, 0.0, 0.03, 0.19, 0.08, 0.0, 0.01, 0.06, 0.02, 0.07, 0.33, 0.01, 0.01, 0.19], "other_optical_frequencies_cm-1": [71, 74, 82, 105, 120, 140, 145, 149, 165, 173, 193, 206, 253, 254, 265, 285, 290, 371, 411, 412, 412, 420, 426, 457, 507, 520, 692, 692, 837, 857, 879, 896, 993], "highest_polar_longitudinal_frequency_cm-1": 986}, "ground_state": {"method": "r²SCAN", "program": "dft", "energy_above_hull_meV_per_atom": 0, "magnetic_order": "none"}, "notes_on_the_results": {"notes": ["Of the 2.69 that the ions add to the mean permittivity, 0.61 comes from the vibration at 133 cm⁻¹ (kinetic energy 83% K and 15% F), 0.44 from that at 187 cm⁻¹ (54% Zn and 43% F) and 0.33 from that at 756 cm⁻¹ (68% Be and 31% F). The lowest vibration that adds 0.1 or more is at 78 cm⁻¹ (83% K), and adds 0.31. The polar vibrations' mean frequency, weighted by what each adds and taken over inverse squares, is 153 cm⁻¹.", "The lowest optical vibration's kinetic energy is 84% F and 13% K, and the highest one's 78% Be and 22% F."]}, "run_times": {"this_property": ["r²SCAN DFPT Γ-point phonons, permittivity and Born charges with their ground state (28 atoms, 48 k-points, further k-points of its own for the field's response): 73 s on 16 vCPUs (AMD EPYC)."]}}